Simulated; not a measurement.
{"formula": "Ag6PdF8", "space_group": "P-31m", "property": "band gap and magnetic moments under pressure", "method": {"name": "r²SCAN, from cells of slightly less and more volume with the shape and atoms relaxed, at 0 K", "program": "dft", "known_error": "In our tests of r²SCAN on nine mostly stiff crystals without moments, the gap's dE/d ln V was on average 1.0 eV from the measured one and its dE/dP 7 meV per GPa, though a soft crystal's error per GPa can be many times that, and those tests say nothing of a magnet's slopes."}, "notes": ["The remaining notes are on the crystal's structure and ground state.", "r²SCAN can choose the wrong magnetic order, or give one to a crystal that really has none."], "caution": "Some of these results are doubtful; see the notes after them.", "values": {"gap_slope_with_pressure_meV_per_GPa": null, "gap_slope_with_log_volume_eV": null, "least_direct_gap_slope_with_log_volume_eV": 1.47, "log_moment_slope_with_log_volume": 0.09, "hydrostatic_bulk_modulus_GPa": 53.5}, "structure": {"cell": {"a": 7.155, "c": 4.918}, "sites": [["Ag", "6k", 0.3949, 0, 0.2622], ["Pd", "1a", 0, 0, 0], ["F", "2d", "1/3", "2/3", 0.5], ["F", "6k", 0.2629, 0, 0.7752]], "relaxed_in": "r²SCAN", "starting_structure": "a calculated one from the Alexandria database"}, "ground_state": {"method": "r²SCAN", "program": "dft", "energy_above_hull_meV_per_atom": 52, "band_gap_eV": 0.68, "magnetic_order": "antiferromagnetic"}, "notes_on_the_results": {"notes": ["With 2% less and more volume (steps of 0.02 in ln V), and the shape and atoms relaxed, in the same magnetic order, the pressure changes by +1.19 and −0.96 GPa, which is a bulk modulus of 53.5 GPa. Each 1% of volume changes a by 0.02% and c by 0.96%.", "The r²SCAN gap changes by −44 meV when squeezed and by +35 meV when stretched. Those make no single slope, as the top of the valence bands moves to another k-point when stretched. The squeezed side alone gives a dE/d ln V of 2.19 eV and the stretched side 1.74, and neither counts as a result.", "The least direct gap changes by −30 meV when squeezed and by +29 meV when stretched, so its dE/d ln V is 1.47 eV and its dE/dP is −27.5 meV per GPa.", "The integral of the spin density's size, which is 0.14 μB per atom, changes by −0.18% when squeezed and by +0.18% when stretched, so d ln m/d ln V is 0.09.", "The remaining notes are on the crystal's structure and ground state.", "The crystal's relaxation began in space group P-3 with 15 atoms in the primitive cell, and ended within 0.03 Å of the higher symmetry of space group P-31m.", "Without a U, the gap in r²SCAN of a compound with moments on an open d shell can be several times too narrow."]}, "run_times": {"this_property": ["r²SCAN relaxation in a fixed cell, 7 runs (30 atoms, 81 k-points, spin-polarised): from 12 s (1 step) to 41 s (5 steps) on 16 vCPUs (AMD EPYC), summing to 3.1 min.", "r²SCAN single point with band energies, 3 runs (30 atoms, 81 k-points, bands at 21 k-points, spin-polarised): 20 to 23 s each on 16 vCPUs (AMD EPYC), summing to 63 s.", "Together these used 67 vCPU-minutes."]}}